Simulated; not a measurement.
{"formula": "K3MnCrO8", "space_group": "R3m", "property": "point defect", "of": {"defect": "Ba on K's site", "site": ["K", "3a", 0, 0, 0.1935]}, "method": {"name": "DD-RSH-CAM supercell at one k-point, with the atoms held where r²SCAN left them after a search in PBEsol, and corrected for its size", "program": "VASP 6.6.1, with our DFT code for the band gap and the permittivities, and pydefect 0.10.1 for the correction", "known_error": "Seventeen donors' levels were 0.19 eV from measured ones on average, but the six deeper than 0.1 eV were 0.4 off and the worst 1.7."}, "notes": ["Charges from +1 to −1 were calculated, in a supercell of 52 atoms whose images lie 9.7 Å apart. There, at one mean-value k-point, away from Γ, VASP relaxed twelve defect structures with PBEsol, and then, with r²SCAN, the best at each charge that the defect held. A relaxation stops, often at its first step in the second functional, once it is predicted to gain under 4 meV more in the first or 8 meV in the second, and that gain is counted. One that runs out of steps may have up to 50 meV left. The size correction (after Kumagai and Oba) uses a static permittivity of 5.7 to 8.5 by axis. Of three sites it is on the one that is lowest at a charge of +1, by 0.11 and 0.15 eV in PBEsol. Its other charges were started only there, and on another site its levels may differ.", "VASP then ran DD-RSH-CAM on three of the defect's structures and on the perfect cell, with the atoms held. Those are the states that were stable in r²SCAN or might become so, and the hybrid hasn't tested any other charge. The valence-band top is the perfect cell's highest level, moved by r²SCAN's step from its k-point to the true top, and the gap of 4.0 eV is DD-RSH-CAM's by our DFT code. DD-RSH-CAM's share of exact exchange falls from 100% at short range to 33% at long range, which is the inverse of the crystal's electronic permittivity, and is half way between at 0.4 Å. Where a band edge is made of d levels whose shell isn't full, DD-RSH-CAM's gap can be far too wide: by 1 to 3 eV in the monoxides from MnO to NiO (Liu et al., 2020, J. Phys.: Condens. Matter 32, 015502). In our tests it is 0.7 eV too wide in TiO₂, whose shell is empty, and in LiCoO₂, whose cobalt has no moment, it is 6.5 eV where HSE06 gives 4.2."], "caution": "Some of these results are doubtful; see the notes after them.", "structure": {"cell": {"a": 5.755, "c": 21.16}, "sites": [["K", "3a", 0, 0, 0], ["K", "3a", 0, 0, 0.1935], ["K", "3a", 0, 0, 0.4054], ["Mn", "3a", 0, 0, 0.6066], ["Cr", "3a", 0, 0, 0.7921], ["O", "3a", 0, 0, 0.5316], ["O", "3a", 0, 0, 0.8696], ["O", "9b", 0.1547, 0.8453, 0.7653], ["O", "9b", 0.1821, 0.8179, 0.2984]], "relaxed_in": "r²SCAN", "starting_structure": "a calculated one from the Materials Project"}, "values": {"host_band_gap_eV": 4.0, "stable_charges": null, "transition_levels": null}, "ground_state": {"method": "r²SCAN", "program": "our DFT code", "energy_above_hull_meV_per_atom": 8, "magnetic_order": "none"}, "notes_on_the_results": {"notes": ["The defect seems to be neutral at every Fermi level, with no level found in the gap. No positive state was found to be stable in the gap. No negative state was found to be stable in the gap (but no starting structure put a second electron into the first one's distortion).", "Counting from the valence-band top, the study from r²SCAN's energies, in HSE06's gap of 2.1 eV, has (+1/0) at 0.68 eV. That puts (+1/0) 1.37 eV below HSE06's conduction-band bottom. That study's energy at a charge of 0 isn't plain r²SCAN's, whose self-interaction tends to spread a carrier. The trapped electron's energy is taken from its orbital, as calculated in the same structure without that carrier.", "At a charge of 0, with one unpaired electron and 54% of the atoms' spin on four Mn, it has 12 O at 2.72 to 3.27 Å, where K had 8 O at 2.68 to 3.32 Å.", "At a charge of 0, DD-RSH-CAM leaves a force of 7.1 eV/Å, net of any in the perfect cell, on an atom, so that state might gain up to some tenths of an eV by relaxing. With self-interaction taken out, the study in r²SCAN traps an electron 1.37 eV from the conduction-band bottom, at a charge of 0. Methods can differ by half an eV or more on such a carrier, even on one structure.", "At a charge of 0 the host's own atoms have taken moments in the hybrid, which the runs without spin lack. That can make it far too stable, so these levels and energies can't be trusted. At a charge of −1 the extra electrons spread widely from each of the search's usual starting structures that settled in PBEsol, whose conduction band lies too low. A DX centre isn't ruled out.", "In our runs such a defect very seldom keeps an odd electron at every Fermi level, so another stable charge and its level may well have been missed. Only the nearest neighbours are listed, so longer bonds may be left out.", "The remaining notes are on the crystal's structure and ground state.", "At its size, the gap in r²SCAN is typically 20 to 40% too narrow, by our tests, and can be under half the real one."]}, "run_times": {"this_property": ["Our DFT code, r²SCAN DFPT permittivity and Born charges with their ground state (13 atoms, 128 k-points, further k-points of its own for the field's response): 23 s on 16 vCPUs (AMD EPYC).", "Our DFT code, RPA@r²SCAN dielectric matrix at one q-point with its ground state (13 atoms, 4 k-points, 844 empty bands, 150 eV screening cutoff): 17 s on 16 vCPUs (Intel Xeon).", "Our DFT code, DD-RSH-CAM single point (13 atoms, 108 k-points): 93 s on 16 vCPUs (Intel Xeon).", "Our DFT code, DD-RSH-CAM's screened stand-in single point with band energies (13 atoms, 108 k-points, bands at 2 k-points): 1.9 min on 16 vCPUs (Intel Xeon).", "Our DFT code, r²SCAN single point (13 atoms, 4×4×4 k-mesh): 12 s on 4 vCPUs (Intel Xeon).", "Our DFT code, HSE06 single point with band energies (13 atoms, 108 k-points, bands at 2 k-points): 93 s on 16 vCPUs (Intel Xeon).", "Our DFT code, r²SCAN single point with band energies (13 atoms, 108 k-points, bands at 4 k-points): 18 s on 4 vCPUs (Intel Xeon).", "Our DFT code, r²SCAN DFPT Γ-point phonons, permittivity and Born charges with their ground state (13 atoms, 128 k-points, further k-points of its own for the field's response): 52 s on 16 vCPUs (AMD EPYC).", "pydefect, finite-size charge corrections, 16 runs: 1 to 3 s each on 4 vCPUs, summing to 32 s.", "Its runs, timed or not, include those on the perfect crystal, and the semilocal search for the defect's structures."]}}